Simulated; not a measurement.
{"formula": "CoPt3", "space_group": "Pm-3m", "property": "surface energy and work function", "of": {"face": "(1 1 0)", "termination": "half a plane of CoPt, with 2 Pt at 1.37 Å beneath it as cut"}, "method": {"name": "r²SCAN on a slab", "program": "dft", "known_error": "In our r²SCAN tests on four faces of Fe and Ni, work functions were 0.25 to 1.0 eV too low, and Fe's mean surface energy matched measurement; other magnets' are untested."}, "notes": ["The slab was started in the crystal's magnetic order, and no other was tried at the face.", "The surface stress is rough: in our test on one face of a metal, it went from 0.8 to 1.9 N/m with the mesh and the thickness.", "The moments are sizes, for each element's outermost atoms, however deep those lie. Each is within a sphere whose radius is about 0.4 of its atom's shortest bond, so a change in that bond at the face changes the value by that alone.", "The cut leaves half of one plane on each side, and a face that ends in a whole plane can have very different values.", "The cut breaks 28.3 Co–Pt (2.74 Å) and 28.3 Pt–Pt (2.74 Å) bonds per nm², for the two new faces together.", "The slab is bare and stoichiometric. A learned potential (PET-OMat) chose its cut and starting positions, from which r²SCAN relaxed it. A reconstruction may have been missed, and no other thickness was tried.", "The values leave out spin–orbit coupling.", "The remaining notes are on the crystal's structure and ground state.", "r²SCAN can give a metal moments that are too large, or that the real one lacks, and can choose the wrong order."], "caution": "Some of these results are doubtful; see the notes after them.", "structure": {"cell": {"a": 3.871}, "sites": [["Co", "1a", 0, 0, 0], ["Pt", "3c", 0, 0.5, 0.5]], "relaxed_in": "r²SCAN", "starting_structure": "a measured one from the Crystallography Open Database", "slab": {"atoms": 32, "thickness_A": 10.9, "surface_cell": {"a": 5.47, "b": 7.74, "gamma": 90.0}}}, "values": {"surface_energy_J_per_m2": 2.1, "work_function_eV": 5.09, "tensile_surface_stress_averaged_over_directions_N_per_m": 2.7, "outer_atoms_move_out_from_slab_middle_A": {"Co": -0.27, "Pt": -0.17}, "moment_within_spheres_of_topmost_atoms_μB": {"Co": 2.25, "Pt": 0.26}, "their_moment_within_spheres_in_the_crystal_μB": {"Co": 2.3, "Pt": 0.31}}, "ground_state": {"method": "r²SCAN", "program": "dft", "energy_above_hull_meV_per_atom": 0, "magnetic_order": "ferromagnetic"}, "notes_on_the_results": {"notes": ["The final run leaves forces of up to 0.28 eV/Å, so the slab isn't fully relaxed.", "Another cut of this face gives 2.15 J/m², as the mean of its two sides.", "The remaining notes are on the crystal's structure and ground state.", "Learned potentials relaxed some other structures of this formula and put them higher, and DFT didn't calculate them, so one may still be lower."]}, "run_times": {"this_property": ["The learned potential PET-OMat, screening and relaxations of candidate slabs, 3 runs (at most 96 atoms): from 24 s (1 face) to 88 s (8 faces) on 16 vCPUs (Intel Xeon), summing to 2.3 min.", "r²SCAN relaxation in a fixed cell, 4 runs (spin-polarised, cell with vacuum): from 1.7 min (20 atoms, 49 k-points, 4 steps) to 7.0 min (32 atoms, 35 k-points, 4 steps) on 16 vCPUs, summing to 17 min.", "r²SCAN single point, 4 runs (spin-polarised): from 1.9 min (8 atoms, 1,680 k-points) to 11 min (20 atoms, 100 k-points, cell with vacuum) on 16 vCPUs, summing to 23 min.", "r²SCAN single point, 3 runs (4 atoms, spin-polarised): from 46 s (3,332 k-points) to 2.0 min (3,360 k-points) on 4 vCPUs (AMD EPYC), summing to 4.5 min.", "r²SCAN single point (16 atoms, 140 k-points, spin-polarised, cell with vacuum): 8.9 min on 32 vCPUs (AMD EPYC).", "Together these used 16 vCPU-hours.", "These runs were for 4 cuts of its faces together."]}}